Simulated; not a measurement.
{"formula": "Fr5NpO6", "space_group": "C2/m", "property": "refractive index and optical absorption", "method": {"name": "r²SCAN+rVV10 by independent particles, moved to HSE06's gap, without excitons, local fields, phonons or spin–orbit coupling", "program": "dft", "known_error": "In our tests on 54 crystals with direct gaps over 1.2 eV, it missed the refractive index measured below the gap by 3% on average, while Abbe numbers were about a quarter too high, and absorption near the edge was often only half the measured."}, "notes": ["The onsets share the error of HSE06's gap. In our three tests on gaps that end in an empty f level, HSE06 without spin–orbit coupling lay 0 to 1.1 eV above the measured optical gap.", "Coordinates of k are in the reciprocal axes of the conventional cell.", "The remaining notes are on the crystal's structure and ground state.", "Nearly all the compounds of Fr from which the hull is built are copies of like elements' compounds, so a missing competing phase is likelier than usual.", "Where empty 5f levels set the gap, that in r²SCAN+rVV10 can be far narrower than a hybrid functional's, and we haven't tested it against measurement.", "With spin–orbit coupling a gap in r²SCAN+rVV10 is usually too narrow, so it needn't be nearer the real one than the gap without."], "caution": "Some of these results are doubtful; see the notes after them.", "values": {"refractive_index_at_long_wavelengths": 1.92, "electronic_permittivity": 3.68, "refractive_index_at_589_nm": 1.96, "refractive_index_at_589_nm_by_polarisation": {"along a": 1.95, "along b": 1.96, "perpendicular to the ab plane": 1.98}, "birefringence_at_long_wavelengths": 0.026, "birefringence_at_589_nm": 0.029, "abbe_number": 28, "onset_of_direct_absorption_at_1_per_μm_eV": 4.21, "onset_above_band_gap_eV": 1.02, "onset_of_direct_absorption_at_10_per_μm_eV": 4.46, "direct_absorption_at_589_nm_per_μm": 0, "efficiency_of_an_ideal_solar_cell_0.5_μm_thick_by_direct_absorption_percent": 0.3}, "structure": {"cell": {"a": 7.2, "b": 12.464, "c": 6.943, "beta": 109.47}, "sites": [["Fr", "2a", 0, 0, 0], ["Fr", "4g", 0, 0.3329, 0], ["Fr", "4h", 0, 0.1665, 0.5], ["Np", "2d", 0, 0.5, 0.5], ["O", "4i", 0.3337, 0, 0.6896], ["O", "8j", 0.1744, 0.3861, 0.6781]], "relaxed_in": "r²SCAN+rVV10", "starting_structure": "a guess, made by putting other elements into another crystal's structure, with its cell estimated from like compounds, by learned potentials and a fit to DFT's volumes"}, "ground_state": {"method": "r²SCAN+rVV10", "program": "dft", "energy_above_hull_meV_per_atom": 0, "magnetic_order": "none"}, "notes_on_the_results": {"notes": ["Every transition is moved up by 1.69 eV, which makes the least direct gap 3.20 eV, as in HSE06. That is also its band gap, to within 0.02 eV.", "The transition across r²SCAN+rVV10's least direct gap, at the zone-boundary point k = (0.5, 0.5, −0.5), is forbidden or nearly so: its Kane energy 2|p|²/m is under 0.01 eV. No transition at that point up to 3.0 eV higher has a mean Kane energy of 1 eV.", "Direct absorption that is under 1 per μm, but can still matter in a thick piece, begins at the least direct gap of 3.20 eV.", "The polarisations' onsets lie close together: their spread, from where one reaches 1 per μm to where all do, is 0.05 eV.", "Up to 10 eV, the mean ε₂, smoothed by 0.1 eV, has peaks of 4.3 at 4.7 eV, 3.6 at 7.3 eV and 3.7 at 8.3 eV.", "Sunlight (AM1.5G) offers 1.1 mA/cm² above the band gap of 3.19 eV, of which a film 500 nm thick on a mirror, with no reflection at its front, absorbs 0.1. With only the radiative loss of a perfect absorber with that gap, a film's efficiency would be 0.3%. That is as uncertain as the absorption near the edge.", "The shift exceeds the gap that it corrects, so the strength of the absorption near the edge is uncertain. With an empty 5f shell, the real absorption can begin far under HSE06's gap. UO₃'s begins about 1 eV under it (Wei et al., Chem. Sci. 16, 6744, 2025), and uranyl salts absorb from 2.5 eV (Skrodzki et al., Sci. Rep. 8, 11629, 2018), though our HSE06 gives UO₂F₂ a gap of 5.0 eV. If p, d or f levels of Np form a band edge, spin–orbit coupling mixes them, which can brighten a weak or forbidden transition, though not one that parity forbids. r²SCAN+rVV10 misplaces the f levels of Np, so the transitions from or to them are unreliable.", "Spin–orbit coupling, which is left out, narrows the least direct gap by 0.36 eV, and may move the onsets by as much. A solar cell's efficiency could be far from this one."]}, "run_times": {"this_property": ["HSE06 single point with band energies (12 atoms, 36 k-points, bands at 4 k-points): 11 min on 32 vCPUs (Intel Xeon).", "r²SCAN+rVV10 single point with independent-particle optics, 2 runs (12 atoms, 4×4×4 k-mesh): 85 s (1 k-point for the optics, 34 empty bands) and 13 min (67 empty bands, k·p interpolation between the k-points) on 4 vCPUs (Intel Xeon).", "Together these used 7.0 vCPU-hours."]}}